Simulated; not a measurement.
{"formula": "Pt9Sn2Ge", "space_group": "P4/mmm", "property": "relaxed structure and formation energy", "method": {"name": "r²SCAN", "program": "our DFT code", "known_error": "On alloys and other crystals with few anions or none in our tests, it missed measured formation enthalpies by 0.05 eV per atom and volumes by 1.5% on average. Its competing phases and elements may have used any of our builds. Put on one zero, their energies agreed within 0.13 meV per atom in nine of ten, but about one magnetic run in fifty ended in another state."}, "notes": ["A learned potential took the relaxation's first steps, and DFT finished it. No distortion of lower symmetry was looked for, except any that an order of spins or orbitals brings, so the crystal may be unstable against one.", "The values with spin–orbit coupling rest on a further run, with no atom moved. All the others leave it out. In our tests on six compounds, our DFT code and VASP differed by 0.01 eV per atom on average in the coupling's effect on the formation energy.", "The hull is built from a list of measured and predicted phases of these elements, in the same method. Most of those were relaxed by a learned potential and then loosely by DFT, which in a few left the potential's cell as it was.", "In our tests the cohesive energies of 22 transition metals missed by 0.4 eV per atom on average, and a compound carries its elements' errors in proportion.", "The states at the Fermi level are averaged over about 0.1 eV.", "A label such as Pt1 counts that element's sites, in the structure's order.", "The formation energy is relative to fcc Pt, grey Sn and diamond Ge.", "Our list of phases has no other structure of this formula, so none was compared.", "r²SCAN puts grey tin, the reference for Sn, about 0.1 eV per atom too far below white tin, the metal (against the real difference in Mehl et al., arXiv:2010.07168). So a metal's formation energy can be about 0.1 eV too high for each Sn atom, as our fit to measured intermetallics also finds, with a wide scatter. That changes its energy above the hull only where elemental Sn is a competing phase."], "structure": {"cell": {"a": 4, "c": 11.957}, "sites": [["Pt", "1a", 0, 0, 0], ["Pt", "2e", 0, 0.5, 0.5], ["Pt", "2g", 0, 0, 0.3302], ["Pt", "4i", 0, 0.5, 0.1603], ["Sn", "2h", 0.5, 0.5, 0.3307], ["Ge", "1c", 0.5, 0.5, 0]], "relaxed_in": "r²SCAN", "before_relaxation": {"source": "a calculated one from the Alexandria database", "space_group": "P4/mmm", "cell": {"a": 4.038, "c": 12.057}, "sites": [["Pt", "1a", 0, 0, 0], ["Pt", "2e", 0, 0.5, 0.5], ["Pt", "2g", 0, 0, 0.3303], ["Pt", "4i", 0, 0.5, 0.1604], ["Sn", "2h", 0.5, 0.5, 0.3307], ["Ge", "1c", 0.5, 0.5, 0]]}}, "values": {"formation_energy_eV_per_atom": -0.329, "energy_above_hull_meV_per_atom": 48, "cohesive_energy_eV_per_atom": 5.46, "band_gap_eV": 0.0, "states_at_fermi_level_per_eV_per_atom": 0.32, "unenhanced_sommerfeld_coefficient_mJ_per_K2_per_mol_of_atoms": 0.75, "density_g_per_cm3": 17.93, "volume_Å3_per_atom": 15.94, "magnetic_order": "none", "formation_energy_with_spin_orbit_eV_per_atom": -0.29, "band_gap_with_spin_orbit_eV": 0.0, "states_at_fermi_level_with_spin_orbit_per_eV_per_atom": 0.39, "dimensions_of_bonding": 3, "is_polar": false, "nearest_neighbours_Å": {"Pt–Ge": 2.77, "Pt–Pt": 2.77, "Pt–Sn": 2.83}, "neighbours": {"Pt1": "8 Pt at 2.77 Å and 4 Ge at 2.83 Å [cuboctahedron]", "Pt2": "8 Pt (4 at 2.83 and 4 at 2.85 Å) and 4 Sn at 2.85 Å [cuboctahedron]", "Pt3": "4 Sn at 2.83 Å and 8 Pt at 2.85 Å [cuboctahedron]", "Pt4": "8 Pt (2 at 2.77, 4 at 2.83 and 2 at 2.85 Å), 2 Ge at 2.77 Å and 2 Sn at 2.86 Å [cuboctahedron]", "Sn": "12 Pt (4 at 2.83, 4 at 2.85 and 4 at 2.86 Å) [cuboctahedron]", "Ge": "12 Pt (8 at 2.77 and 4 at 2.83 Å) [cuboctahedron]"}, "shortest_distances_of_other_pairs_Å": {"Sn–Ge": 3.95}, "lowest_mixture_of_other_formulas": [{"formula": "Pt5SnGe", "space_group": "P4/mmm", "share_of_atoms": 0.583, "formation_energy_eV_per_atom": -0.422, "structure_is_by_analogy": true}, {"formula": "Pt3Sn", "space_group": "Pm-3m", "share_of_atoms": 0.333, "formation_energy_eV_per_atom": -0.393, "structure_is_from": "the Materials Project"}, {"formula": "Pt", "share_of_atoms": 0.083}], "energy_above_that_mixture_meV_per_atom": 48}, "notes_on_the_results": {"notes": ["The relaxed crystal is itself among the listed phases, one from Alexandria.", "No lower state came from starting with parallel spins."]}, "run_times": {"relaxation_and_ground_state": ["The learned potential PET-MAD, first guess at the structure, which DFT may not use (12 atoms): 11 s on 4 vCPUs (Intel Xeon).", "Our DFT code, r²SCAN single point, 5 runs (12 atoms): from 16 s (243 k-points, light settings) to 38 s (432 k-points) on 4 vCPUs (Intel Xeon), summing to 2.3 min.", "Our DFT code, r²SCAN relaxation (12 atoms, 196 k-points, 5 steps): 12 s on 16 vCPUs (Intel Xeon).", "Our DFT code, r²SCAN single point with band energies (12 atoms, 256 k-points, bands at 115 k-points): 7 s on 16 vCPUs (AMD EPYC).", "Our DFT code, r²SCAN single point with density of states (12 atoms, 147 k-points, 1,176-point k-mesh for the density of states): 20 s on 16 vCPUs (Intel Xeon).", "Our DFT code, r²SCAN+SOC single point with density of states (12 atoms, 147 k-points, 1,176-point k-mesh for the density of states): 34 s on 16 vCPUs (Intel Xeon).", "Together these used 29 vCPU-minutes."]}}